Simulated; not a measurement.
{"formula": "Rb2NaCrOF5", "space_group": "Fmm2", "property": "refractive index and optical absorption", "method": {"name": "r²SCAN+U by independent particles, moved to HSE06's gap, without excitons, local fields, phonons or spin–orbit coupling", "program": "dft", "known_error": "We have no test on magnets, and in our tests on 54 other crystals with direct gaps over 1.2 eV, it missed the refractive index measured below the gap by 3% on average."}, "notes": ["The onsets share the error of HSE06's gap. In our tests on 44 magnetic insulators of 3d metals, HSE06 missed the measured gap, mostly an edge of absorption, by 0.7 eV on average, and was usually too wide.", "Coordinates of k are in the reciprocal axes of the conventional cell.", "The remaining notes are on the crystal's structure and ground state.", "In our tests on five chlorides and bromides, the gap in r²SCAN with a U was up to 1.5 eV too narrow. We have tested no fluoride, whose gap may be several eV too narrow.", "r²SCAN+U can choose the wrong magnetic order, or give one to a crystal that really has none.", "With a U, an order of the d orbitals can distort a crystal far more than it really does."], "caution": "Some of these results are doubtful; see the notes after them.", "values": {"refractive_index_at_long_wavelengths": 1.57, "electronic_permittivity": 2.48, "refractive_index_at_589_nm": 1.6, "refractive_index_at_589_nm_by_polarisation": {"along a": 1.55, "along b": 1.53, "along c": 1.72}, "birefringence_at_long_wavelengths": 0.168, "birefringence_at_589_nm": 0.183, "abbe_number": null, "onset_of_direct_absorption_at_1_per_μm_eV": 2.66, "onset_above_band_gap_eV": 0.18, "onset_of_direct_absorption_at_10_per_μm_eV": 4.83, "direct_absorption_at_589_nm_per_μm": 0, "efficiency_of_an_ideal_solar_cell_0.5_μm_thick_by_direct_absorption_percent": 2.9}, "structure": {"cell": {"a": 8.338, "b": 8.458, "c": 8.351}, "sites": [["Rb", "8b", 0.25, 0.25, 0], ["Na", "4a", 0, 0, 0.2502], ["Cr", "4a", 0, 0, 0.737], ["O", "4a", 0, 0, 0.536], ["F", "4a", 0, 0, 0.9769], ["F", "8c", 0, 0.2274, 0.7499], ["F", "8d", 0.2257, 0, 0.7595]], "relaxed_in": "r²SCAN+U (U = 1 eV on Cr)", "starting_structure": "a calculated one from the Alexandria database"}, "ground_state": {"method": "r²SCAN+U", "program": "dft", "energy_above_hull_meV_per_atom": 74, "magnetic_order": "ferromagnetic", "kind_of_order_is_decided_in_this_method": false}, "notes_on_the_results": {"notes": ["Every transition is moved up by 1.79 eV, which makes the least direct gap 2.65 eV, as in HSE06. The band gap in HSE06 is 2.49 eV, and without phonons nothing is absorbed between the two.", "The transition across r²SCAN+U's least direct gap, at the zone-boundary point k = (0, 1, 0), is forbidden or nearly so: its Kane energy 2|p|²/m is under 0.01 eV. No transition at that point up to 3.0 eV higher has a mean Kane energy of 1 eV.", "Some polarisation reaches 1 per μm at 2.65 eV, and each has done so by 4.77 eV. But they don't all reach it at once until 5.62 eV. By axis, it is first reached at 2.66 eV along a, 2.65 eV along b and 4.76 eV along c.", "Up to 10 eV, the mean ε₂, smoothed by 0.1 eV, has 5 peaks, of which the lowest in energy and the most prominent are 2.3 at 5.0 eV, 1.4 at 7.4 eV, 3.1 at 8.5 eV and 3.6 at 9.5 eV.", "The mean index rises by 0.0441 from 656 to 486 nm, for an Abbe number of 13.6, which doesn't count, since the crystal absorbs at or near those wavelengths.", "Sunlight (AM1.5G) offers 6.4 mA/cm² above the band gap of 2.49 eV, of which a film 500 nm thick on a mirror, with no reflection at its front, absorbs 1.5 by direct transitions. With only the radiative loss of a perfect absorber with that gap, a film's efficiency would be 2.9%. That is as uncertain as the absorption near the edge.", "The shift exceeds the gap that it corrects, so the strength of the absorption near the edge is uncertain. Where that absorption is strong, the index is uncertain too, even at long wavelengths. In a magnet one shift for all transitions is crude, and those within an ion's own shell, which colour many such crystals, are missing.", "The remaining notes are on the crystal's structure and ground state.", "The crystal's structure is within 0.1 Å of space group I4mm.", "The crystal's relaxation began in space group I4mm with 10 atoms in the primitive cell, and didn't keep that symmetry.", "The magnetic order is undecided, since the lowest states are too close to rank with confidence."]}, "run_times": {"this_property": ["HSE06 single point (10 atoms, 4×4×4 k-mesh, spin-polarised): 46 s on 16 vCPUs (Intel Xeon).", "r²SCAN+U single point with independent-particle optics (10 atoms, 245 k-points, 79 bands, k·p interpolation between the k-points, spin-polarised): 2.1 min on 4 vCPUs (Intel Xeon).", "r²SCAN+U single point with independent-particle optics (10 atoms, 245 k-points, 1 k-point for the optics, 19 empty bands, spin-polarised): 97 s on 4 vCPUs (Intel Xeon).", "Together these used 27 vCPU-minutes."]}}